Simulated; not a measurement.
{"formula": "Ba2(O2)F2", "space_group": "C2/m", "property": "relaxed structure and formation energy", "method": {"name": "r²SCAN", "program": "dft", "known_error": "On oxides and halides in our tests, it missed measured formation enthalpies by 0.07 eV per atom and volumes by 1% on average. Its competing phases and elements may have used one too. Put on one zero, their energies agreed within 0.13 meV per atom in nine of ten, but about one magnetic run in fifty ended in another state."}, "notes": ["A learned potential took the relaxation's first steps, and DFT finished it. No distortion of lower symmetry was looked for, except any that an order of spins or orbitals brings, so the crystal may be unstable against one.", "The hull is built from a list of measured and predicted phases of these elements, in the same method. Most of those were relaxed by a learned potential and then loosely by DFT, which in a few left the potential's cell as it was.", "The formation energy is relative to bcc Ba, O₂ molecules and F₂ molecules.", "The gap in r²SCAN is typically 20 to 30% too narrow, by our tests."], "caution": "Some of these results are doubtful; see the notes after them.", "values": {"formation_energy_eV_per_atom": -3.092, "energy_above_hull_meV_per_atom": 43, "cohesive_energy_eV_per_atom": 5.01, "band_gap_eV": 3.45, "gap_is_direct": false, "least_direct_gap_eV": 3.46, "density_g_per_cm3": 5.06, "volume_Å3_per_atom": 18.84, "magnetic_order": "none", "dimensions_of_bonding": 3, "is_polar": false, "nearest_neighbours_Å": {"O–O": 1.49, "Ba–F": 2.68}, "neighbours": {"Ba": "4 F (1 at 2.68, 2 at 2.69 and 1 at 2.73 Å) and 4 O (2 at 2.69 and 2 at 2.75 Å)", "O": "1 O at 1.49 Å and 4 Ba (2 at 2.69 and 2 at 2.75 Å)", "F": "4 Ba (1 at 2.68, 2 at 2.69 and 1 at 2.73 Å)"}, "lowest_mixture_of_other_formulas": [{"formula": "BaF2", "space_group": "Fm-3m", "share_of_atoms": 0.5, "formation_energy_eV_per_atom": -4.183, "structure_is_from": "the Materials Project"}, {"formula": "BaO2", "space_group": "I4/mmm", "share_of_atoms": 0.5, "formation_energy_eV_per_atom": -2.087, "structure_is_from": "the Materials Project"}], "energy_above_that_mixture_meV_per_atom": 43}, "structure": {"cell": {"a": 6.903, "b": 4.712, "c": 6.966, "beta": 93.76}, "sites": [["Ba", "4i", 0.1976, 0, 0.7599], ["O", "4g", 0, 0.342, 0], ["F", "4i", 0.1824, 0, 0.3742]], "relaxed_in": "r²SCAN", "before_relaxation": {"source": "a calculated one from the Open Quantum Materials Database", "space_group": "C2/m", "cell": {"a": 6.883, "b": 4.697, "c": 6.931, "beta": 93.87}, "sites": [["Ba", "4i", 0.1969, 0, 0.7599], ["O", "4g", 0, 0.3402, 0], ["F", "4i", 0.1823, 0, 0.3746]]}}, "notes_on_the_results": {"notes": ["In a separate calculation of its elastic constants at 0 K, a strain lowered the structure's energy, so it came out mechanically unstable. These values are for it undistorted.", "Another structure of this formula, one from OQMD in space group C2/m too but with its atoms arranged differently, lies 25 meV per atom below the crystal. That structure has a formation energy of −3.117 eV per atom and 18.0 Å³ per atom, and is listed with 6 atoms in its primitive cell. On its own mesh of k-points, that structure's gap is 3.9 eV in r²SCAN.", "No moments survive from a start with parallel spins.", "The band gap is indirect, from a point near k = (0, 0.61, 0) to a point near k = (0, 0.54, 0). At their nearest, the two edges' k-points lie 0.10 Å⁻¹ apart. The least direct gap lies at a point near k = (0, 0.56, 0). Here k is in the reciprocal axes of the conventional cell."]}, "run_times": {"relaxation_and_ground_state": ["The learned potential PET-MAD, first guess at the structure, which DFT may not use (6 atoms): 18 s on 4 vCPUs (AMD EPYC).", "r²SCAN single point, 2 runs (6 atoms): 10 s (96 k-points, spin-polarised) and 16 s (360 k-points) on 4 vCPUs (AMD EPYC).", "r²SCAN relaxation (6 atoms, 96 k-points, 5 steps): 11 s on 4 vCPUs (AMD EPYC).", "r²SCAN single point with band energies, 3 runs (6 atoms, 96 k-points): from 10 s (bands at 33 k-points) to 16 s (bands at 145 k-points) on 4 vCPUs (AMD EPYC), summing to 36 s.", "Together these used 6.1 vCPU-minutes."]}}